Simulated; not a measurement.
{"formula": "KCaBr3", "space_group": "Pnma", "property": "refractive index and optical absorption", "method": {"name": "r²SCAN+rVV10 by independent particles, moved to HSE06's gap, without excitons, local fields, phonons or spin–orbit coupling", "program": "dft", "known_error": "In our tests on 54 crystals with direct gaps over 1.2 eV, it missed the refractive index measured below the gap by 3% on average, while Abbe numbers were about a quarter too high, and absorption near the edge was often only half the measured."}, "notes": ["The onsets rest on HSE06's gap, which is too narrow in such halides, and leave out excitons, which lower a real edge and so take back part of that error. In our tests on five, that gap lay from 1.5 eV under the measured edge of absorption to 0.3 above it.", "The remaining notes are on the crystal's structure and ground state.", "The gap of a halide in r²SCAN+rVV10 is typically 25 to 35% too narrow, by our tests."], "caution": "Some of these results are doubtful; see the notes after them.", "structure": {"cell": {"a": 8.004, "b": 10.889, "c": 7.442}, "sites": [["K", "4c", 0.086, 0.25, 0.4676], ["Ca", "4a", 0, 0, 0], ["Br", "4c", 0.4703, 0.25, 0.6145], ["Br", "8d", 0.1927, 0.5562, 0.6842]], "relaxed_in": "r²SCAN+rVV10", "starting_structure": "a calculated one from the Materials Cloud three-dimensional crystals database, as copied in the data set Massive Atomic Diversity"}, "values": {"refractive_index_at_long_wavelengths": 1.73, "electronic_permittivity": 2.99, "refractive_index_at_589_nm": 1.76, "birefringence_at_long_wavelengths": 0.005, "birefringence_at_589_nm": 0.005, "abbe_number": 35, "onset_of_direct_absorption_at_1_per_μm_eV": 6.02, "onset_above_band_gap_eV": 0.04, "onset_of_direct_absorption_at_10_per_μm_eV": 6.44, "direct_absorption_at_589_nm_per_μm": 0, "efficiency_of_an_ideal_solar_cell_0.5_μm_thick_by_direct_absorption_percent": 0.0}, "ground_state": {"method": "r²SCAN+rVV10", "program": "dft", "energy_above_hull_meV_per_atom": 9, "magnetic_order": "none"}, "notes_on_the_results": {"notes": ["Every transition is moved up by 0.55 eV, which makes the least direct gap 5.98 eV, as in HSE06. That is also its band gap.", "The transition across r²SCAN+rVV10's least direct gap, at Γ, is allowed: its Kane energy 2|p|²/m is 5.85 eV, as a mean over polarisations (0.00 along a, 8.9 along b and 8.7 along c). That is summed over the 2 transitions within about 0.03 eV of the lowest. Another strong transition lies only 0.06 eV higher, and isn't counted.", "The polarisations' onsets lie close together: their spread, from where one reaches 1 per μm to where all do, is 0.05 eV.", "Up to 13 eV, the mean ε₂, smoothed, has peaks of 5.2 at 7.1 eV and 4.6 at 9.4 eV.", "Spin–orbit coupling, which is left out, narrows the least direct gap by 0.17 eV, and may move the onsets by as much.", "The remaining notes are on the crystal's structure and ground state.", "The crystal lies 9 meV per atom above another structure of this formula, one from the Materials Project in space group Cmcm."]}, "run_times": {"this_property": ["HSE06 single point with band energies (20 atoms, 8 k-points, bands at 5 k-points): 32 s on 16 vCPUs (AMD EPYC).", "r²SCAN+rVV10 single point with independent-particle optics, 2 runs (20 atoms, 24 k-points): 67 s (1 k-point for the optics, 81 empty bands) and 11 min (132 empty bands) on 4 vCPUs (AMD EPYC).", "Together these used 59 vCPU-minutes."]}}